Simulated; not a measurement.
{"formula": "ScRuH", "space_group": "Pmma", "property": "relaxed structure and formation energy", "method": {"name": "r²SCAN", "program": "dft", "known_error": "On compounds other than oxides and halides in our tests, it missed measured formation enthalpies by 0.06 eV per atom and volumes by 1.6% on average. Its competing phases and elements may have used any of our builds. Put on one zero, their energies agreed within 0.13 meV per atom in nine of ten, but about one magnetic run in fifty ended in another state."}, "notes": ["A learned potential took the relaxation's first steps, and DFT finished it. No distortion of lower symmetry was looked for, except any that an order of spins or orbitals brings, so the crystal may be unstable against one.", "The hull is built from a list of measured and predicted phases of these elements, in the same method. Most of those were relaxed by a learned potential and then loosely by DFT, which in a few left the potential's cell as it was.", "In our tests the cohesive energies of 22 transition metals missed by 0.4 eV per atom on average, and a compound carries its elements' errors in proportion.", "The states at the Fermi level are averaged over about 0.1 eV.", "The formation energy leaves out zero-point energy, which matters with so much hydrogen.", "The formation energy is relative to hcp Sc (ferromagnetic in r²SCAN, unlike the real metal; the moments lower that metal by about 40 meV per Sc atom), hcp Ru and H₂ molecules.", "Our list of phases has no other structure of this formula, so none was compared."], "values": {"formation_energy_eV_per_atom": -0.623, "energy_above_hull_meV_per_atom": 0, "cohesive_energy_eV_per_atom": 4.84, "band_gap_eV": 0.0, "states_at_fermi_level_per_eV_per_atom": 0.16, "unenhanced_sommerfeld_coefficient_mJ_per_K2_per_mol_of_atoms": 0.38, "density_g_per_cm3": 6.84, "volume_Å3_per_atom": 11.9, "magnetic_order": "none", "dimensions_of_bonding": 3, "is_polar": false, "nearest_neighbours_Å": {"Ru–H": 1.74, "Sc–H": 2.34}, "neighbours": {"Sc": "4 H at 2.34 Å, 8 Ru (2 at 2.73, 4 at 2.84 and 2 at 2.99 Å) and 6 Sc (2 at 3.25, 2 at 3.28 and 2 at 3.35 Å)", "Ru": "2 H at 1.74 Å (84° apart), 8 Sc (2 at 2.73, 4 at 2.84 and 2 at 2.99 Å) and 2 Ru at 3.12 Å", "H": "2 Ru at 1.74 Å (180° apart) and 4 Sc at 2.34 Å [HRu₂Sc₄ octahedron, uneven bonds, angles 87 to 93°]"}, "lowest_mixture_of_other_formulas": [{"formula": "ScH2", "space_group": "Fm-3m", "share_of_atoms": 0.5, "formation_energy_eV_per_atom": -0.749, "structure_is_from": "the Materials Project"}, {"formula": "ScRu2", "space_group": "P6_3/mmc", "share_of_atoms": 0.5, "formation_energy_eV_per_atom": -0.404, "structure_is_from": "the Materials Project"}], "energy_above_that_mixture_meV_per_atom": -47}, "structure": {"cell": {"a": 4.643, "b": 3.279, "c": 4.69}, "sites": [["Sc", "2e", 0.25, 0, 0.2569], ["Ru", "2f", 0.25, 0.5, 0.7229], ["H", "2b", 0, 0.5, 0]], "relaxed_in": "r²SCAN", "before_relaxation": {"source": "a calculated one, made by putting other elements into a structure from the Materials Project or the Crystallography Open Database and relaxing it with the learned potential PET-OMat", "space_group": "Pmma", "cell": {"a": 4.651, "b": 3.26, "c": 4.765}, "sites": [["Sc", "2e", 0.25, 0, 0.254], ["Ru", "2f", 0.25, 0.5, 0.7171], ["H", "2b", 0, 0.5, 0]]}}, "notes_on_the_results": {"notes": ["Through its 4 H, Sc shares edges with 4 Sc, and corners with 4 Sc (Sc–H–Sc 180°). That count leaves out Ru.", "The relaxed crystal is itself among the listed phases, one from our own calculations.", "No lower state came from starting with parallel spins.", "Its electrons could fill whole bands, but these overlap the next by at least 1.08 eV."]}, "run_times": {"relaxation_and_ground_state": ["r²SCAN single point, 5 runs (6 atoms): from 4 s (432 k-points, light settings) to 9 s (1,232 k-points) on 4 vCPUs (AMD EPYC), summing to 27 s.", "r²SCAN relaxation (6 atoms, 540 k-points, 6 steps): 7 s on 4 vCPUs (AMD EPYC).", "r²SCAN single point with band energies (6 atoms, 576 k-points, bands at 463 k-points): 9 s on 16 vCPUs (Intel Xeon).", "Together these used 4.7 vCPU-minutes."]}}